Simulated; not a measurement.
{"formula": "NdZnSbO", "space_group": "P4/nmm", "property": "Seebeck coefficient against doping and temperature", "of": {"carriers": "electrons"}, "method": {"name": "Boltzmann equation at a constant relaxation time, on HSE06's bands without spin–orbit coupling, as our own script fitted them to its levels and r²SCAN's", "program": "Our DFT code and BoltzTraP2 26.3.1", "known_error": "In our tests on 16 doped crystals with gaps under 1 eV in r²SCAN, it missed 66 measured coefficients by 20 μV/K in the median, and nine in ten by under 70. Those tests were with spin–orbit coupling."}, "notes": ["BoltzTraP2 interpolated the bands from 618 k-points that symmetry leaves distinct, and misses further points near the edges by about 2 meV.", "Each mass is that of one parabolic band with as many electrons and the same conductivity or Seebeck coefficient. Those are of the electrons alone, and count the undoped crystal's own among them.", "While one sign of carrier conducts, the coefficient depends on how the relaxation time changes with energy, and not on its length. The second set of values has scattering in proportion to the density of states, which in doped crystals missed measurements by more, nearly always falling short, and sometimes had the wrong sign.", "Doping only moves the Fermi level in the static crystal's bands, which is crude at 10²¹ per cm³. Phonon drag and polarons are left out, and whether the crystal can be so doped or so heated isn't calculated.", "The remaining notes are on the crystal's structure and ground state.", "Nd is calculated as trivalent, with its 4f electrons held in the core, so their moment and levels are left out. Its PAW file is pslibrary's, regenerated with an added f projector that was set by agreement with VASP.", "The ground state's band edges weren't searched for again with spin–orbit coupling, so its gap with that may be too wide. The ground state's two gaps alone don't show whether spin–orbit coupling has inverted the bands.", "With spin–orbit coupling a gap in r²SCAN is usually too narrow, unless the bands are inverted, so it needn't be nearer the real one than the gap without.", "The ground state's values with spin–orbit coupling are our DFT code's without it, plus the changes that VASP finds in r²SCAN, since our DFT code can't add it with our PAW files that hold 4f electrons in the core."], "caution": "Some of these results are doubtful; see the notes after them.", "structure": {"origin_choice": 2, "cell": {"a": 4.171, "c": 9.57}, "sites": [["Nd", "2c", 0.25, 0.25, 0.3829], ["Zn", "2a", 0.75, 0.25, 0], ["Sb", "2c", 0.25, 0.25, 0.8191], ["O", "2b", 0.75, 0.25, 0.5]], "relaxed_in": "r²SCAN", "starting_structure": "a calculated one from the Materials Project"}, "values": {"net_doping_per_cm3": [1e+18, 1e+19, 1e+20, 1e+21], "seebeck_coefficient_microvolt_per_K": {"300 K": [-336, -157, -46, -39], "600 K": [-439, -250, -110, -79], "900 K": [-328, -331, -180, -116]}, "seebeck_coefficient_with_scattering_by_density_of_states_microvolt_per_K": {"300 K": [-278, -107, -16, -8], "600 K": [-371, -182, -32, 32], "900 K": [-401, -240, -69, 35]}, "seebeck_coefficient_by_axis_microvolt_per_K": {"a": {"300 K": [-337, -158, -47, -38], "600 K": [-440, -251, -110, -75], "900 K": [-327, -331, -177, -109]}, "c": {"300 K": [-322, -137, -27, -61], "600 K": [-408, -218, -118, -174], "900 K": [-360, -352, -252, -227]}}, "conductivity_over_relaxation_time_1e18_per_ohm_m_s": {"300 K": [0.14, 1.4, 11, 43], "600 K": [0.13, 1.2, 9.6, 42], "900 K": [0.14, 0.97, 7.8, 42]}, "conductivity_over_relaxation_time_by_axis_1e18_per_ohm_m_s": {"a": {"300 K": [0.21, 2.0, 17, 62], "600 K": [0.18, 1.8, 14, 61], "900 K": [0.21, 1.4, 11, 59]}, "c": {"300 K": [0.018, 0.16, 0.63, 3.9], "600 K": [0.013, 0.12, 0.66, 5.3], "900 K": [0.013, 0.09, 0.69, 7.2]}}, "undoped_seebeck_coefficient_microvolt_per_K": {"600 K": -83, "900 K": 6}, "undoped_seebeck_coefficient_with_scattering_by_density_of_states_microvolt_per_K": {"600 K": -651, "900 K": -414}, "undoped_seebeck_coefficient_by_axis_microvolt_per_K": {"a": {"600 K": -85, "900 K": 8}, "c": {"600 K": -19, "900 K": -54}}, "undoped_conductivity_over_relaxation_time_1e18_per_ohm_m_s": {"600 K": 0.004, "900 K": 0.099}, "undoped_conductivity_over_relaxation_time_by_axis_1e18_per_ohm_m_s": {"a": {"600 K": 0.0058, "900 K": 0.14}, "c": {"600 K": 0.00043, "900 K": 0.009}}, "undoped_carriers_of_each_sign_per_cm3": {"600 K": 1.9e+16, "900 K": 5.6e+17}, "fermi_level_above_the_conduction_band_bottom_eV": {"300 K": [-0.03, 0.04, 0.22, 0.45], "600 K": [-0.13, 0.0, 0.19, 0.43], "900 K": [-0.25, -0.08, 0.13, 0.41]}, "conductivity_mass_in_electron_masses": {"300 K": [0.2, 0.2, 0.25, 0.66], "600 K": [0.22, 0.23, 0.29, 0.67], "900 K": [0.29, 0.29, 0.36, 0.68]}, "seebeck_mass_in_electron_masses": {"300 K": [0.29, 0.3, 0.33, 1.3], "600 K": [0.33, 0.34, 0.43, 1.4], "900 K": [0.43, 0.45, 0.58, 1.4]}, "highest_power_factor_over_relaxation_time_1e10_W_per_m_K2_s": {"300 K": 6.5, "600 K": 26, "900 K": 56}, "doping_at_that_power_factor_per_cm3": {"300 K": 7e+20, "600 K": 1e+21, "900 K": 1e+21}, "seebeck_coefficient_at_that_power_factor_microvolt_per_K": {"300 K": -43, "600 K": -79, "900 K": -116}, "with_a_coefficient_of_at_least_100_microvolt_per_K": {"highest_power_factor_over_relaxation_time_1e10_W_per_m_K2_s": {"300 K": 3.6, "600 K": 12}, "doping_at_that_power_factor_per_cm3": {"300 K": 2e+19, "600 K": 1e+20}, "seebeck_coefficient_at_that_power_factor_microvolt_per_K": {"300 K": -119, "600 K": -101}}, "gap_of_these_bands_eV": 0.83}, "ground_state": {"method": "r²SCAN", "program": "our DFT code", "energy_above_hull_meV_per_atom": 0, "magnetic_order_without_4f_moments": "none"}, "notes_on_the_results": {"notes": ["The bands are r²SCAN's, corrected by a fit to HSE06's own levels at 58 k-points. Near the edges the fit misses a point that is left out of it by about 3 meV, on average.", "The bands have a gap of 0.83 eV, against a gap of 0.46 eV in r²SCAN. The 4f electrons of Nd are held in the core. That leaves out their moments, which would scatter the carriers, and their levels, which may lie in the gap and trap them.", "Within 0.3 eV of their bottom, the conduction bands have minima at Γ (one valley).", "These bands leave out spin–orbit coupling, which our DFT code can't give with the PAW files that we made to hold 4f in the core. It would change the coefficient wherever it splits or moves a band's edge. In VASP's r²SCAN, the bands have a gap of 0.23 eV with it, and a gap of 0.44 eV without.", "The undoped crystal's own electrons and holes change the coefficient by 10 μV/K or more up to 10¹⁸ per cm³ at 900 K, and the second set's often at heavier doping and lower temperature too. Those values hang on the gap, and on giving electrons and holes the same relaxation time.", "The undoped values hang on the gap, and the coefficient above all on the assumption that electrons and holes have the same relaxation time. At 900 K the two sets disagree even in its sign, so the bands alone don't settle it. At 600 K they hold only for a perfect crystal, since a real one's defects can outnumber so few carriers. At 300 K the gap is too wide for the sums to give them.", "The values without an axis are for grains of all orientations side by side. It can conduct under 5% as well along c as it does at best, so the coefficient there is of little use, and a few carriers of the other sign can set it.", "The highest power factor is sought among the dopings of 10¹⁷ to 10²¹ per cm³ that give the coefficient the carriers' own sign, and leave the Fermi level within 0.5 eV of the gap. At 600 and 900 K it is still rising at one of those limits. At 300 and 600 K its coefficient is under 100 μV/K in size, so the carriers' own conduction of heat would leave a poor thermoelectric.", "The remaining notes are on the crystal's structure and ground state.", "Without spin–orbit coupling, a narrow gap in r²SCAN of a compound of Sb, Te, Hg or Tl can be too wide as well as too narrow."]}, "run_times": {"this_property": ["Our DFT code, r²SCAN single point with band energies, 5 runs (8 atoms, 100 k-points): from 6 s (bands at 12 k-points) to 10 s (bands at 109 k-points) on 4 vCPUs (AMD EPYC), summing to 36 s.", "Our DFT code, r²SCAN single point with band energies, 2 runs (8 atoms, 100 k-points): 7 s (bands at 252 k-points) and 8 s (bands at 249 k-points) on 16 vCPUs (AMD EPYC).", "Gaussian-process model of a hybrid's correction to the bands, 3 runs: 2 s each on 4 vCPUs (Intel Xeon), summing to 6 s.", "Our DFT code, HSE06 single point with band energies, 2 runs (8 atoms, 75 k-points, light settings): 2.6 min (bands at 20 k-points) and 3.8 min (bands at 26 k-points) on 16 vCPUs (AMD EPYC).", "BoltzTraP2, band interpolation and Boltzmann transport (8 atoms, 7 bands, 618 irreducible k-points): 17 s on 4 vCPUs (Intel Xeon).", "BoltzTraP2, band interpolation and search for valleys (8 atoms, 7 bands, 618 irreducible k-points): 16 s on 4 vCPUs (Intel Xeon).", "Together these used 1.9 vCPU-hours."]}}